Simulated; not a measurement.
{"material": "amorphous In₈₃Sn₁₇ oxide", "family": "amorphous oxide semiconductors", "design": {"base": "In", "second": "Sn", "second_percent": 17, "third": null, "third_percent": 0, "fourth": null, "fourth_percent": 0}, "nominal_atomic_percent": {"In": 32.11, "O": 61.32, "Sn": 6.58}, "method": "One cell of this glass, which learned potentials quenched from the melt and DFT then relaxed. One cell's values scatter about the glass's. Springs kept the hot anions from pairing. So fast a quench leaves more disorder than a real glass has, and the composition may really crystallise or unmix. VASP then calculated the cells in r²SCAN+rVV10 at one k-point, without spin. A cell counts as relaxed if no force is over 0.15 eV/Å. A learned potential proposes how the ions follow a strain or a field, and directions in which it slides are pinned. That can leave one cell's modulus a fifth too high. The moduli are Voigt's averages, an upper bound. Neighbours are counted within 1.32 times the cation's usual distance to its three nearest anions, and their means are over the cations. The mean bond length averages each kind of bond's median. The formation energy is from the elements' crystals and molecules, whose runs had their own cutoff and k-meshes, with no correction. The electrons' responses are plain r²SCAN's. The spectrum is of independent electrons on a finer mesh, with the empty bands raised by HSE06's shift. Tauc's line is fitted where α is 30,000 to 200,000 per cm, and no gap is given where it ends well below the cells' lowest transitions. The index is at 633 nm, from ε∞ in a finite field, with that spectrum's dispersion.", "check_against_measurements": {"summary": "Against measurements on dense films and bulk glasses of oxides and oxynitrides, this method's mean error, and its root-mean-square error in a change, were: density 1% low and 5% (45 cases); Young's modulus 18% low and 21% (29 cases); index 1% high and 3% (34 cases); dielectric constant κ 3% low and 37% (76 cases); Tauc gap 13% low and 23% (31 cases, and 1 with no value). Over amorphous materials of all sorts, they were 1% high and 2% for 50 bond lengths, and 1% high and 13% for 53 coordination numbers. No formation energy or thermal conductivity was compared.", "properties": {"density": {"bar": "met", "least_change_taken_as_resolved": "12%"}, "Young's modulus": {"bar": "missed, with an error in a change of 21% (23% among films), against a bar of 11% and 64% for predicting no change", "least_change_taken_as_resolved": "26%"}, "refractive index": {"bar": "missed, with an error in a change of 4.1% among films, against a bar of 3.5% and 19% for predicting no change", "least_change_taken_as_resolved": "7%"}, "dielectric constant κ": {"bar": "missed, with an error in a change of 37% (45% among films), against a bar of 15% and 90% for predicting no change", "least_change_taken_as_resolved": "57%"}, "mean bond length": {"bar": "missed, with an error in a change of 2.7% among films, against a bar of 2% and 22% for predicting no change", "least_change_taken_as_resolved": "4%"}, "mean coordination number": {"bar": "missed, with an error in a change of 13% (15% among films), against a bar of 10% and 69% for predicting no change", "least_change_taken_as_resolved": "17%"}}}, "atoms_in_the_cell": {"In": 32, "O": 60, "Sn": 6}, "density_g_per_cm3": 6.696, "youngs_modulus_gpa": 102.892, "mean_coordination": 5.684, "mean_bond_length_angstrom": 2.144, "formation_energy_ev_per_atom": -1.778, "bulk_modulus_gpa": 103.512, "shear_modulus_gpa": 38.556, "failures": [], "structure_from_the_learned_potential": {"cubic_cell_side_angstrom": 11.001, "positions_angstrom": {"In": [[1.962, 4.968, 6.154], [1.455, 5.375, 9.388], [10.651, 2.598, 3.649], [0.13, 10.462, 1.891], [5.521, 8.347, 6.248], [3.752, 10.455, 0.604], [7.752, 4.899, 10.164], [2.577, 2.394, 8.195], [10.826, 8.101, 6.903], [4.51, 6.668, 0.501], [7.784, 6.288, 7.343], [1.954, 7.624, 4.32], [5.076, 8.789, 3.08], [5.033, 10.858, 8.933], [6.77, 8.072, 9.74], [2.438, 1.315, 3.134], [9.826, 3.201, 7.481], [10.075, 8.069, 10.016], [0.998, 10.71, 9.392], [10.902, 0.361, 5.922], [7.525, 6.44, 2.165], [2.969, 4.535, 2.83], [8.102, 2.586, 1.014], [3.017, 7.985, 8.83], [4.695, 5.204, 8.163], [10.972, 2.515, 10.617], [10.667, 5.105, 1.558], [2.993, 10.439, 6.153], [5.611, 1.529, 3.236], [7.611, 0.136, 6.19], [7.263, 10.456, 1.098], [4.755, 2.301, 5.907]], "O": [[5.167, 10.684, 2.216], [8.583, 4.811, 1.146], [5.325, 6.619, 2.855], [8.384, 9.339, 10.398], [0.484, 0.622, 3.781], [1.491, 0.553, 7.253], [3.733, 0.819, 4.681], [9.044, 7.518, 5.949], [10.499, 2.411, 5.667], [1.729, 3.201, 3.736], [1.6, 6.142, 2.469], [4.853, 7.014, 9.383], [3.599, 3.738, 6.786], [8.589, 6.677, 9.303], [7.433, 1.29, 2.431], [2.003, 0.278, 1.434], [6.717, 9.444, 4.875], [6.401, 3.544, 0.187], [10.315, 0.537, 10.377], [2.47, 6.84, 10.604], [7.076, 8.626, 2.332], [4.465, 1.163, 10.493], [10.177, 2.522, 1.594], [4.163, 9.29, 7.481], [1.261, 9.177, 5.815], [6.961, 10.869, 8.124], [2.817, 6.156, 7.749], [5.634, 9.656, 10.617], [3.628, 3.871, 9.494], [1.098, 8.787, 2.825], [6.615, 6.591, 0.289], [6.693, 4.749, 8.353], [3.986, 4.778, 1.09], [6.519, 1.551, 5.222], [0.586, 7.249, 8.666], [7.458, 5.52, 4.123], [9.232, 1.082, 7.512], [7.659, 0.982, 10.685], [9.073, 4.867, 6.488], [9.163, 10.166, 2.288], [0.951, 3.935, 7.795], [9.363, 3.465, 9.527], [3.861, 8.681, 4.786], [0.536, 6.4, 5.475], [10.302, 9.639, 8.375], [4.005, 2.332, 2.034], [9.271, 7.279, 3.26], [3.277, 5.759, 4.614], [0.616, 9.275, 0.083], [5.634, 6.225, 6.288], [4.955, 3.579, 4.145], [6.967, 8.179, 7.685], [4.133, 1.074, 7.477], [1.677, 1.662, 9.839], [3.592, 8.376, 1.451], [10.203, 4.606, 3.512], [9.268, 10.247, 5.288], [2.928, 9.906, 9.657], [0.901, 4.311, 0.072], [10.683, 6.924, 0.63]], "Sn": [[8.504, 9.055, 3.83], [4.481, 3.034, 0.152], [9.486, 5.898, 4.791], [5.451, 5.456, 4.476], [1.491, 7.728, 1.158], [8.714, 0.048, 9.234]]}}, "structure_relaxed_by_dft": {"cubic_cell_side_angstrom": 10.986, "positions_angstrom": {"In": [[1.961, 4.938, 6.117], [1.478, 5.348, 9.376], [10.638, 2.596, 3.661], [0.118, 10.483, 1.86], [5.501, 8.329, 6.238], [3.733, 10.455, 0.613], [7.739, 4.898, 10.147], [2.577, 2.381, 8.17], [10.805, 8.083, 6.892], [4.504, 6.672, 0.494], [7.762, 6.267, 7.317], [1.939, 7.625, 4.309], [5.059, 8.783, 3.074], [5.024, 10.838, 8.928], [6.759, 8.068, 9.718], [2.438, 1.325, 3.146], [9.816, 3.187, 7.479], [10.061, 8.051, 9.995], [1.001, 10.696, 9.381], [10.909, 0.334, 5.903], [7.517, 6.429, 2.154], [2.946, 4.541, 2.816], [8.102, 2.581, 0.999], [2.994, 7.973, 8.807], [4.683, 5.196, 8.14], [10.963, 2.515, 10.616], [10.649, 5.114, 1.567], [3.0, 10.428, 6.137], [5.602, 1.538, 3.233], [7.611, 0.109, 6.199], [7.246, 10.438, 1.096], [4.797, 2.301, 5.921]], "O": [[5.143, 10.682, 2.228], [8.569, 4.794, 1.15], [5.318, 6.613, 2.841], [8.374, 9.319, 10.39], [0.496, 0.621, 3.778], [1.5, 0.549, 7.248], [3.743, 0.835, 4.685], [9.022, 7.509, 5.938], [10.472, 2.381, 5.67], [1.734, 3.217, 3.789], [1.579, 6.141, 2.468], [4.843, 7.008, 9.357], [3.606, 3.727, 6.767], [8.587, 6.66, 9.273], [7.417, 1.292, 2.413], [1.989, 0.322, 1.42], [6.708, 9.422, 4.869], [6.389, 3.534, 0.175], [10.302, 0.536, 10.392], [2.466, 6.83, 10.59], [7.063, 8.609, 2.328], [4.457, 1.169, 10.476], [10.174, 2.5, 1.607], [4.148, 9.276, 7.471], [1.244, 9.18, 5.801], [6.95, 10.821, 8.126], [2.81, 6.144, 7.713], [5.624, 9.637, 10.623], [3.595, 3.882, 9.483], [1.085, 8.796, 2.817], [6.615, 6.578, 0.277], [6.678, 4.724, 8.336], [3.984, 4.784, 1.092], [6.539, 1.529, 5.214], [0.605, 7.244, 8.652], [7.449, 5.52, 4.121], [9.214, 1.077, 7.52], [7.642, 0.984, 10.665], [9.056, 4.844, 6.475], [9.147, 10.153, 2.283], [0.948, 3.922, 7.776], [9.347, 3.459, 9.528], [3.844, 8.679, 4.78], [0.533, 6.392, 5.467], [10.285, 9.626, 8.364], [3.984, 2.342, 2.029], [9.269, 7.265, 3.251], [3.275, 5.759, 4.596], [0.617, 9.268, 0.073], [5.624, 6.206, 6.274], [4.982, 3.562, 4.146], [6.954, 8.158, 7.662], [4.144, 1.071, 7.467], [1.668, 1.666, 9.816], [3.578, 8.373, 1.456], [10.188, 4.595, 3.513], [9.268, 10.211, 5.286], [2.931, 9.892, 9.648], [0.903, 4.31, 0.089], [10.653, 6.922, 0.633]], "Sn": [[8.495, 9.038, 3.821], [4.467, 3.039, 0.149], [9.475, 5.888, 4.787], [5.442, 5.447, 4.457], [1.484, 7.729, 1.154], [8.706, 0.045, 9.232]]}}, "run_times": ["melt and quench on the learned potential PET-MAD-S 1.6 (with VASP's single points, to correct its pressure), 6 runs (98 to 101 atoms): 3,017 to 11,897 s each on 16 vCPUs (AMD EPYC, Intel Xeon).", "r²SCAN+rVV10 relaxation in VASP, 5 runs (98 to 101 atoms): 1,340 to 3,608 s each on 16 vCPUs (AMD EPYC, Intel Xeon).", "r²SCAN response to a field in VASP, 3 runs (98 to 101 atoms): 2,432 to 3,546 s each on 16 vCPUs (AMD EPYC).", "r²SCAN+rVV10 force constants in VASP, 3 runs (98 to 101 atoms): 1,261 to 1,305 s each on 16 vCPUs (AMD EPYC).", "r²SCAN+rVV10 elastic constants in VASP, 5 runs (98 to 101 atoms): 1,769 to 2,037 s each on 16 vCPUs (AMD EPYC, Intel Xeon).", "HSE06 levels in VASP, 3 runs (98 to 101 atoms): 303 to 867 s each on 16 vCPUs (AMD EPYC).", "r²SCAN optical spectrum in VASP, 3 runs (98 to 101 atoms): 2,052 to 3,346 s each on 16 vCPUs (AMD EPYC, Intel Xeon)."]}